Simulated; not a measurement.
{"formula": "FeGe", "space_group": "P2_13", "property": "dilute substitutional solute", "of": {"solute": "Sn"}, "method": {"name": "r²SCAN supercell, relaxed in a fixed cell and corrected for its strain", "program": "dft", "known_error": "In pure non-magnetic metals, plain r²SCAN missed 22 measured heats of solution by 0.13 eV on average and up to 0.5, 32 changes of volume by 0.6 Å³ and up to 3.8, with transition metals' the worst, and 18 bindings with a vacancy by 0.07 eV and up to 0.2, and all three heats at saturation were 0.3 to 0.7 eV too high; no compound was checked; no magnet was checked in this functional."}, "notes": ["One atom of Sn took the place of one of Ge or Fe in an antiferromagnetic supercell of 64 atoms that repeats every 9.6 Å, and the atoms were relaxed in the fixed cell. Each of two unlike sites was calculated.", "The remaining notes are on the crystal's structure and ground state.", "A real form can lie above another if it is made at high pressure or temperature. DFT can also misrank two forms, as r²SCAN puts rutile above anatase, and hcp Co above bcc.", "r²SCAN puts the magnetic metals Cr, Fe and Co too low in energy beside many of their compounds, so one that has been made can seem unstable, most of all where that element is among its competing phases.", "r²SCAN can give a metal moments that are too large, or that the real one lacks, and can choose the wrong order."], "caution": "The crystal's structure or ground state is in some doubt; see the notes after the results.", "values": {"replaces": "Ge", "heat_of_solution_from_its_element_eV": 0.81, "chemical_potential_of_the_replaced_atom_for_that_heat_from_its_element_eV": 0.0, "heat_of_solution_at_saturation_eV": 0.81, "change_of_volume_Å3_per_solute_atom": 9.1}, "structure": {"cell": {"a": 4.723}, "sites": [["Fe", "4a", 0.1146, 0.1146, 0.1146], ["Ge", "4a", 0.4074, 0.4074, 0.4074]], "relaxed_in": "r²SCAN", "starting_structure": "a measured one from the Crystallography Open Database"}, "ground_state": {"method": "r²SCAN", "program": "dft", "energy_above_hull_meV_per_atom": 164, "magnetic_order": "antiferromagnetic"}, "notes_on_the_results": {"notes": ["Its heat of solution on Ge is 0.81 eV, counted from grey Sn (space group Fd-3m). By these energies the host lies above a mixture of other phases, and so can't grow in equilibrium. The conditions that those would set stand in for its growth, with a chemical potential, counted from the element at 0 K, of 0.00 eV for Ge. The heat would be 2.61 eV on Fe. None of the compounds of Sn that were calculated would form first in that growth, so the heat at saturation is the same. The higher the heat at saturation, the less dissolves. The host lies 164 meV per atom above its competing phases of other formulas, and is taken as level with them for the chemical potentials, which is a convention: setting them by the host and some of those phases could move a heat by many times that much. r²SCAN puts grey tin about 0.1 eV too low beside the metal, which raises a heat that is counted from it.", "With the Sn on Ge, relaxing moves the nearest atoms: 7 Fe by 0.09 Å outwards on average; 2 Ge by 0.04 Å outwards. The Sn stays on the site, and as nearest neighbours has 7 Fe at 2.53 to 2.74 Å and 6 Ge at 2.86 to 3.01 Å. By the cell's stress and the host's bulk modulus, each atom of Sn would swell the crystal by 9.1 Å³, or 69% of a mean atom's volume. For the fixed cell's strain, 0.02 eV has been taken off its energy there. For a large misfit, larger cells changed the heats by up to 0.2 eV in our three tests, and may change them by more. The Sn has next to no moment.", "On Fe the Sn would change the volume by +17.2 Å³, and has 7 Ge at 2.69 to 2.82 Å and 6 Fe at 2.75 to 3.01 Å.", "No site between the atoms was calculated. Each cell was relaxed again after the Sn had been pushed 0.3 Å off its place, so that no symmetry could hold it. That gained no more than 0.02 eV. A lower form may still have been missed. Zero-point motion and the entropy of vibrations are left out.", "The remaining notes are on the crystal's structure and ground state.", "Another structure of this formula, one from the Materials Project in space group P6/mmm, lies 105 meV per atom below the crystal.", "In its magnetic order, a distortion strains the crystal by up to 1.7% and shifts atoms by up to 0.09 Å, which is averaged out in the structure that is given."]}, "run_times": {"this_property": ["Choice of a supercell: 3 s on 16 vCPUs (AMD EPYC).", "r²SCAN single point (8 atoms, 1,536 k-points, spin-polarised): 47 s on 16 vCPUs (AMD EPYC).", "r²SCAN single point, 2 runs (8 atoms, 1,536 k-points, spin-polarised): 1.9 to 2.6 min each on 4 vCPUs.", "r²SCAN single point, 2 runs (64 atoms, 192 k-points, spin-polarised): 15 min each on 16 vCPUs (AMD EPYC).", "r²SCAN relaxation in a fixed cell, 6 runs (64 atoms, 3×3×3 k-mesh, spin-polarised): from 3.4 min (4 steps) to 5.7 min (6 steps) on 16 vCPUs (AMD EPYC), summing to 29 min.", "Together these used 16 vCPU-hours.", "Its runs, timed or not, include those on the perfect crystal, but not any shared ones behind its elements' energies and its competing phases."]}}